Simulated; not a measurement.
{"formula": "Ti2NbRh5", "space_group": "Pbam", "property": "Bader charges", "method": {"name": "r²SCAN, with Bader's analysis of the density", "program": "our DFT code", "known_error": "In our tests on over 100 crystals, our DFT code's and VASP's mean charges of an element differed by 0.01 e in the median, and by about 0.3 e at most, in perchlorates, where our DFT code's match a calculation with all the electrons."}, "notes": ["Sites are numbered by element in the order of the structure's list, and are given only where an element's atoms differ by 0.05 e or more.", "A Bader charge is not an oxidation state: in a salt it's usually smaller, and in an alloy it also counts how the atoms share the space.", "Our own script averages the atoms' charges, and gives any maximum of the density on a bond between two like atoms of a non-metal or metalloid to those atoms.", "Electrons between the atoms, as in an electride, count as an atom's unless the density has a maximum there."], "values": {"mean_charges_e": {"Ti": 1.53, "Nb": 1.4, "Rh": -0.89}, "charges_of_unlike_sites_e": {"Rh1": -0.88, "Rh2": -0.99, "Rh3": -0.8}, "mean_basin_volumes_Å3": {"Ti": 9.3, "Nb": 12.2, "Rh": 17.5}}, "structure": {"cell": {"a": 5.414, "b": 10.579, "c": 4.131}, "sites": [["Ti", "4g", 0.1625, 0.3534, 0], ["Nb", "2b", 0, 0, 0.5], ["Rh", "2d", 0, 0.5, 0.5], ["Rh", "4g", 0.1928, 0.1081, 0], ["Rh", "4h", 0.0963, 0.7623, 0.5]], "relaxed_in": "r²SCAN", "starting_structure": "a calculated one from the Alexandria database"}, "ground_state": {"method": "r²SCAN", "program": "our DFT code", "energy_above_hull_meV_per_atom": 32, "magnetic_order": "none"}, "run_times": {"this_property": ["Our DFT code, r²SCAN single point with Bader charges (16 atoms, 378 k-points): 12 s on 16 vCPUs (AMD EPYC)."]}}